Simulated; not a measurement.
{"step": "CH2CH* → CH2* + CH*", "face": "Al₃Ta(110)", "about": "Part of a network of reactions for the thermal atomic layer deposition of Al3Ta on itself. The slab was cut from the crystal at rev-vdW-DF2's lattice (a = 3.846, c = 8.550 Å), and is 8.1 Å thick, with its lowest 57% of atoms held and Al outermost. In rev-vdW-DF2 it had the lowest surface energy of 23 endings of 9 low-index faces that aren't polar, each in its smallest cell, at chemical potentials midway between those of the film's equilibria with its two neighbouring solids. In rev-vdW-DF2's tests of this slab with Cl, CO and an adatom, a finer k-mesh than the energies' moved an energy of adsorption by up to 0.01 eV (0.7%), a wider cell (where the site was the same) by 0.01 eV (0.6%), and more held layers by 0.04 eV (2.3%), where the percentages are of those energies' mean size.", "method": "Plane-wave PAW DFT in our DFT code. rev-vdW-DF2 made the structures and vibrations, from starts that learned potentials proposed, and r²SCAN+rVV10, optB88-vdW and RPBE are single points on those structures. optB88-vdW is close kin to rev-vdW-DF2, so their agreement shows little, and RPBE has no dispersion, so it binds large fragments too weakly. A star marks what is adsorbed. Each fragment is alone in its cell on a clean face, where a film that grows is crowded and rough. Energies are electronic, with no zero-point energy unless they say so. The slab is Al66Ta18, with its lowest 48 atoms held, in a cell of 1.40 nm² by 25 Å, with a dipole correction. Its k-mesh is 2×2 shifted for structures and 3×3 for energies, which are extrapolated from a Gaussian smearing of 0.2 eV. Each energy had a search for lower electronic states. rev-vdW-DF2's also tested for a magnet, and the other methods have spin only where it found one. Wavenumbers are with the slab held still, so by the reduced mass the stretch of a bond to one of its atoms is too low, by up to about half where that atom is much the lighter. Reactants and products are each at their lowest found, and apart, from runs that aren't among those timed here. Atoms count as bonded within 1.22 times the sum of their covalent radii plus 0.1 Å, and hollows of different stacking aren't told apart.", "search": "The learned potential PET-MAD began 18 scans and 40 guesses with the bonds half made, and refined the lowest, which it also tried at 24 other places. Another learned potential climbed from 32 copies of the lowest tops. DFT tried 1 of the lowest paths, and a lower one may exist. Moves between sites and conformers are taken to be faster than the step. One calculator jumped between all these structures, which is the likely cause of any warning on its trajectory's energy.", "known_errors": ["Against 15 barriers of small molecules on Ru, Rh, Ir and NiAl, derived from measurements (three are those of functionals that match molecular beams, one of them RPBE), the mean absolute error was 0.41 eV (46% of the mean size) in rev-vdW-DF2, 0.50 (55%) in r²SCAN+rVV10, 0.35 (39%) in optB88-vdW and 0.16 (18%) in RPBE. On average rev-vdW-DF2 put the 7 from the gas 0.56 eV (77%) too low, the 5 splittings on the surface 0.29 eV (31%) too low and the 3 recombinations 0.28 eV (22%) too high. In rev-vdW-DF2, 29 differences between them of over 0.2 eV (0.87 on average) were 58% off, and 86% had the right sign. So rev-vdW-DF2 missed our pass mark (0.2 eV and 25%, with differences under 50% off and 85% right in sign). RPBE met it. Trends between faces are barely tested. No measured case had a halogen, a precursor or a large ligand, or was on Mo or a silicide.", "A random 162 steps were searched again on PET-MAD alone, about three times as hard and from another seed. In rev-vdW-DF2 its top was over 0.1 eV lower (about 14% of a typical barrier) in 24, and that much higher in 11. Only 10 of the lower ones were converged saddles that lead to the products, and those were at most 0.5 eV lower.", "As a test of the program alone, VASP made r²SCAN+rVV10 single points on the same structures for 1099 steps of smaller fragments without spin. Its barriers differed from our DFT code's by a mean 0.004 eV (0.6% of their mean size), and by at most 0.03."], "outcome": "The top is a saddle that was converged on DFT's forces, with a negative curvature along its mode. DFT relaxations from its two sides gave the structures before and after it. Those could stop at 0.05 eV/Å, so either may be a shelf and no true minimum.", "top_above_the_reactants_eV": {"rev-vdW-DF2": 1.21, "r²SCAN+rVV10": 1.22, "optB88-vdW": 1.27, "RPBE": 1.53, "range": "0.32 eV, 24% of their mean size (0.06 eV without RPBE)"}, "reaction_energy_eV": {"rev-vdW-DF2": 0.07, "r²SCAN+rVV10": 0.14, "optB88-vdW": -0.01, "RPBE": 0.25, "range": "0.26 eV, 221% of their mean size (0.15 eV without RPBE)", "signs": "too near zero to tell"}, "rates": {"about": "By transition-state theory, at kT/h over the highest in free energy of the top and the two sides, with no tunnelling, diffusion or count of equivalent paths. Where two fragments meet, a constant is per site, and is to be multiplied by both coverages. The adsorbate's atoms vibrate harmonically on a rigid slab, with imaginary modes and those under 50 cm⁻¹ raised to that, which understates the entropy of what is loosely bound.", "°C": [200, 300, 400], "forward": {"rev-vdW-DF2_zero_point_change_to_the_top_eV": -0.12, "rev-vdW-DF2_prefactor_over_the_top_at_300_°C_per_s": "2.3e+12", "log10_rate_constant_per_s": {"rev-vdW-DF2": [0.7, 2.8, 4.3], "r²SCAN+rVV10": [0.6, 2.7, 4.2], "optB88-vdW": [0.1, 2.3, 3.9], "RPBE": [-2.6, 0.0, 1.9], "range": [3.3, 2.8, 2.4], "range_without_RPBE": [0.6, 0.5, 0.4]}}, "backward": {"rev-vdW-DF2_zero_point_change_to_the_top_eV": -0.03, "rev-vdW-DF2_prefactor_over_the_top_at_300_°C_per_s": "6.7e+12", "log10_rate_constant_per_s": {"rev-vdW-DF2": [0.9, 3.1, 4.5], "r²SCAN+rVV10": [1.6, 3.6, 5.0], "optB88-vdW": [-0.4, 1.9, 3.6], "RPBE": [-0.5, 1.9, 3.5], "range": [2.1, 1.7, 1.5], "range_without_RPBE": [2.0, 1.7, 1.4]}}}, "in_rev-vdW-DF2": {"apart": {"CH2CH*": "C to 2 Al; C to 1 Al", "CH2*": "C to 2 Al", "CH*": "C to 2 Al and 1 Ta"}, "along_the_path": {"before": {"eV_against_the_top_on_the_structures_mesh": -0.83, "parting_C1–C3_Å": 1.48, "bonded": "C to 2 Al and 1 Ta; C to 1 Al and 1 Ta"}, "top": {"eV_against_the_top_on_the_structures_mesh": 0.0, "parting_C1–C3_Å": 2.06, "bonded": "C to 2 Al and 1 Ta (×2)"}, "after": {"eV_against_the_top_on_the_structures_mesh": -0.36, "parting_C1–C3_Å": 2.69, "bonded": "C to 2 Al and 1 Ta (×2)"}}, "at_the_top": {"bonds_to_the_slab_Å": {"C1–Al(s)": [1.96, 1.96], "C1–Ta(s)": [2.39], "C3–Al(s)": [2.19, 2.19], "C3–Ta(s)": [2.33]}, "own_bonds_Å": {"C1–H2": 1.1, "C3–H4": 1.11, "C3–H5": 1.11}, "bader_charge_e": -2.61, "bader_charges_e": {"C1": -1.6, "H2": 0.06, "C3": -1.1, "H4": 0.02, "H5": 0.02}, "work_function_eV": {"clean": 4.01, "with_it": 3.83}, "d_band_centre_of_the_bonded_atoms_when_clean_eV": 0.47, "largest_move_of_a_slab_atom_Å": 0.18, "wavenumbers_cm-1": "479i 240 269 414 420 467 554 602 756 839 865 1354 2839 2861 3019", "structure_Å": "C1 0.00 0.00 0.90; H2 -0.01 0.02 2.00; C3 0.00 2.05 1.00; H4 -0.87 2.10 1.69; H5 0.87 2.10 1.69; Ta(s) 0.00 1.21 -1.17; Al(s) 1.51 -0.95 0.08; Al(s) -1.51 -0.95 0.08; Al(s) -1.39 3.41 -0.01; Al(s) 1.39 3.41 -0.01"}}, "run_times": ["a search for a fragment's poses with the learned potential PET-MAD (89 atoms): 142 s on 16 vCPUs (AMD EPYC).", "a search for a step's saddles with the learned potential PET-MAD (89 atoms): 458 s on 16 vCPUs (AMD EPYC).", "rev-vdW-DF2 search for a saddle and its ends in our DFT code, with the learned potential PET-MAD choosing the steps (89 atoms): 320 s on 16 vCPUs (AMD EPYC).", "rev-vdW-DF2 relaxation of a slab in our DFT code (84 atoms): 35 s on 16 vCPUs (AMD EPYC).", "rev-vdW-DF2 single point on a slab in our DFT code, with a search for lower electronic states, 3 runs (84 to 89 atoms): 18 to 544 s each on 16 vCPUs (AMD EPYC, Intel Xeon).", "r²SCAN+rVV10 single point on a slab in our DFT code, with a search for lower electronic states, 2 runs (84 to 89 atoms): 126 to 156 s each on 16 vCPUs (AMD EPYC).", "optB88-vdW single point on a slab in our DFT code, with a search for lower electronic states, 2 runs (84 to 89 atoms): 29 to 156 s each on 16 vCPUs (AMD EPYC, Intel Xeon).", "RPBE single point on a slab in our DFT code, with a search for lower electronic states, 2 runs (84 to 89 atoms): 28 to 36 s each on 16 vCPUs (AMD EPYC).", "searches for saddles and their ends with a learned potential, and not DFT (89 atoms): 6 s on one shared H100.", "rev-vdW-DF2 force constants of an adsorbate by finite differences in our DFT code (89 atoms): 973 s on 16 vCPUs (Intel Xeon)."]}